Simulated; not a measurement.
{"formula": "Sc5Rh6In", "space_group": "Immm", "property": "optical response and colour of a metal", "method": {"name": "r²SCAN", "program": "dft", "known_error": "In our tests on 21 metals, its reflectance near 633 nm missed the measured one by 4 percentage points in the median, but by 19 to 28 in copper, TiN and AuAl₂, and in an earlier test by 38 in VN."}, "notes": ["The spectrum is that of independent particles, without local fields or spin–orbit coupling. The free electrons' damping isn't calculated, but taken as 0.1 eV. The transitions between bands are smeared by 0.1 eV, and their lifetimes, which would smooth peaks and dips, are left out.", "A reflectance is a flat surface's at normal incidence, and the colour is that of its mirror reflection in daylight. They and ε are means over polarisations. The film is free-standing and has that mean ε, and the sunlight is AM1.5G. The sphere is far smaller than the wavelength, and a value for a range is a mean over photon energy. The dip is the lowest clear local minimum from 390 to 750 nm, and its place is only rough.", "The lowest plasmon is taken as the first energy at which ε₁ rises through zero with an ε₂ under 2, or under 5 if that zero is sharp. The strongest peak of energy loss can lie far higher. Over 8 eV ε₁ often grazes zero, so the plasmon can be many eV wide, and another zero could have counted. Its energy hasn't been tested against measurement."], "structure": {"cell": {"a": 4.525, "b": 6.442, "c": 13.545}, "sites": [["Sc", "2a", 0, 0, 0], ["Sc", "4i", 0, 0, 0.3392], ["Sc", "4j", 0.5, 0, 0.1691], ["Rh", "4h", 0, 0.2589, 0.5], ["Rh", "8l", 0, 0.2462, 0.1685], ["In", "2d", 0.5, 0, 0.5]], "relaxed_in": "r²SCAN", "starting_structure": "a guess, made by putting other elements into another crystal's structure, and relaxing or resizing it with learned potentials"}, "values": {"unscreened_plasma_energy_of_free_electrons_eV": 3.24, "least_unscreened_plasma_energy_over_polarisations_eV": 3.07, "polarisation_of_plasmon_and_onset": "along b", "lowest_plasmon_eV": 11.94, "interband_onset_eV": null, "reflectance_percent": {"450 nm": 32, "550 nm": 43, "633 nm": 55, "650 nm": 56}, "permittivity_at_633_nm": {"ε1": -4.6, "ε2": 12}, "dip_in_reflectance": {"wavelength_nm": 420, "reflectance_percent": 31}, "interband_ε2": {"0.5 eV": 101, "0.75 eV": 58, "1 eV": 47, "1.25 eV": 31, "1.5 eV": 20, "2 eV": 11, "3 eV": 7.6, "5 eV": 14}, "plasmonic_quality_−ε1/ε2_at_633_nm": 0.38, "colour_CIELAB": {"L*": 72, "a*": 6, "b*": 14, "C*": 15}, "sunlight_absorbed_by_an_opaque_piece_percent": 43, "daylight_through_a_10_nm_film_percent": 41, "width_of_hyperbolic_range_eV": 0.0, "absorption_of_a_small_sphere_in_water_um2_per_um3": {"400 to 700 nm": 20, "700 to 1350 nm": 5.5}, "mean_interband_ε2_from_800_to_2500_nm": 47}, "ground_state": {"method": "r²SCAN", "program": "dft", "energy_above_hull_meV_per_atom": 7, "magnetic_order": "none"}, "notes_on_the_results": {"notes": ["The free electrons' plasma energy is 3.24 eV (3.1 along a, 3.5 along b and 3.2 along c). The plasmon is given for light polarised along b, where the crystal conducts best. That polarisation's ε₁ first rises through zero at 2.36 eV, but with an ε₂ of 9.5 that is too damped to count as a plasmon. The lowest zero that is sharp, or has little loss, is the plasmon at 11.94 eV.", "Up to 8 eV, the mean ε₂ of the transitions between bands has a local peak of 20 at 4.4 eV. For light polarised along b, the ε₂ of the transitions between bands is already over 1 at 0.3 eV, the lowest energy that is looked at, so no onset is given. A clear window, in which it stays under 1 just above the plasmon, is looked for only where the plasmon lies under 5 eV.", "At 633 nm, depending on the polarisation, it reflects 55% along a, 53% along b and 56% along c, a contrast of 2 points by the unrounded values.", "Between 0.5 and 5 eV, a small sphere of it in water absorbs with its most prominent peak at 2.36 eV, where its cross-section for each volume is 24 μm² per μm³ and ε is 0.33 + 8.9i for the polarisation that absorbs most. By 5 eV that cross-section has risen further, to 38. The sphere's plasmon needs ε₁ near −3.5 and a small ε₂.", "From 0.3 eV, the lowest energy that is looked at, to 0.42 eV, ε₁ is negative for one polarisation and positive for another, and that is the widest of several such stretches. But to count as hyperbolic it has to be larger in size than ε₂ in both, and no such range is 0.05 eV wide. Within that stretch it comes nearest at 0.32 eV, where ε is 17 + 162i along a, −65 + 108i along b and −14 + 162i along c."]}, "run_times": {"this_property": ["r²SCAN single point with independent-particle optics (12 atoms, 320 k-points, 160-point k-mesh for the optics, 202 bands, k·p interpolation between the k-points): 2.8 min on 4 vCPUs (AMD EPYC)."]}}